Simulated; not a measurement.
{"formula": "C32H28Br2N8O2", "space_group": "P-1", "property": "refractive index and optical absorption", "method": {"name": "r²SCAN+rVV10 by independent particles, moved to HSE06's gap, without excitons, local fields, phonons or spin–orbit coupling", "program": "dft", "known_error": "In our tests on three crystals of molecules or rare-gas atoms the refractive index was 6 to 9% too high, partly because their relaxed cells are denser than the measured ones."}, "notes": ["Local fields, which are strong in a molecule or a molecular ion, would lower the index most along its bonds, and can halve the birefringence, though they hardly changed a carbonate's.", "The onsets rest on HSE06's gap, which is too narrow in such crystals, and leave out excitons, which lower a real edge and so take back much of that error, or reverse it. In our two tests, that gap lay 0.3 and 0.4 eV above the measured edge of absorption.", "Coordinates of k are in the reciprocal axes of the conventional cell.", "The remaining notes are on the crystal's structure and ground state.", "In a crystal of molecules, the gap in r²SCAN+rVV10 was typically 35 to 45% narrower than by G₀W₀ in our tests."], "values": {"refractive_index_at_long_wavelengths": 1.79, "electronic_permittivity": 3.19, "refractive_index_at_589_nm": 1.85, "refractive_index_at_589_nm_by_polarisation": {"at 39° from b": 1.63, "at 15° from a": 1.87, "at 44° from c": 2.02}, "birefringence_at_long_wavelengths": 0.314, "birefringence_at_589_nm": 0.395, "abbe_number": 15, "onset_of_direct_absorption_at_1_per_μm_eV": 3.57, "onset_above_band_gap_eV": 0.01, "onset_of_direct_absorption_at_10_per_μm_eV": 3.58, "direct_absorption_at_589_nm_per_μm": 0, "efficiency_of_an_ideal_solar_cell_0.5_μm_thick_by_direct_absorption_percent": 1.0}, "structure": {"cell": {"a": 6.91, "b": 10.367, "c": 11.199, "alpha": 76.49, "beta": 75.84, "gamma": 84.13}, "sites": [["C", "2i", 0.0096, 0.084, 0.1526], ["C", "2i", 0.0462, 0.0961, 0.6532], ["C", "2i", 0.0499, 0.84, 0.9532], ["C", "2i", 0.0694, 0.5164, 0.8689], ["C", "2i", 0.1111, 0.0138, 0.7632], ["C", "2i", 0.133, 0.4644, 0.078], ["C", "2i", 0.1266, 0.9373, 0.3797], ["C", "2i", 0.1358, 0.5338, 0.7273], ["C", "2i", 0.202, 0.4808, 0.9482], ["C", "2i", 0.2327, 0.8619, 0.9735], ["C", "2i", 0.2962, 0.0322, 0.7851], ["C", "2i", 0.3508, 0.5672, 0.3859], ["C", "2i", 0.3573, 0.9566, 0.8898], ["C", "2i", 0.4283, 0.7502, 0.672], ["C", "2i", 0.4527, 0.4031, 0.6538], ["C", "2i", 0.4837, 0.6122, 0.6579], ["H", "2i", 0.0446, 0.2353, 0.9818], ["H", "2i", 0.0653, 0.4618, 0.696], ["H", "2i", 0.0868, 0.6324, 0.6811], ["H", "2i", 0.1522, 0.1011, 0.1694], ["H", "2i", 0.1715, 0.3424, 0.4435], ["H", "2i", 0.2379, 0.4369, 0.1389], ["H", "2i", 0.223, 0.6292, 0.4187], ["H", "2i", 0.3602, 0.4647, 0.9091], ["H", "2i", 0.3441, 0.8028, 0.6026], ["H", "2i", 0.3356, 0.7525, 0.7657], ["H", "2i", 0.3957, 0.1025, 0.7176], ["H", "2i", 0.3752, 0.316, 0.6594], ["H", "2i", 0.4383, 0.1953, 0.3431], ["H", "2i", 0.5017, 0.9707, 0.905], ["O", "2i", 0.0689, 0.2667, 0.4888], ["N", "2i", 0.1438, 0.1992, 0.5869], ["N", "2i", 0.2656, 0.9634, 0.408], ["N", "2i", 0.3333, 0.4372, 0.3821], ["N", "2i", 0.3499, 0.5175, 0.681], ["Br", "2i", 0.3174, 0.7599, 0.1179]], "relaxed_in": "r²SCAN+rVV10", "starting_structure": "a measured one from the Crystallography Open Database"}, "ground_state": {"method": "r²SCAN+rVV10", "program": "dft", "energy_above_hull_meV_per_atom": 305, "magnetic_order": "none"}, "notes_on_the_results": {"notes": ["Every transition is moved up by 0.82 eV, which makes the least direct gap 3.57 eV, as in HSE06. That is also its band gap, to within 0.02 eV.", "The transition across r²SCAN+rVV10's least direct gap, at the zone-boundary point k = (0.5, 0, 0), is weak: its Kane energy 2|p|²/m is 0.92 eV, as a mean over polarisations. The first transition at that point whose mean Kane energy is 1 eV or more lies 1.57 eV higher. But absorption is strong just above that gap, so the transition across the least direct gap doesn't describe the edge.", "Some polarisation reaches 1 per μm at 3.57 eV, and at 4.82 eV all of them do, a spread of 1.26 eV. The first polarisation lies at 45° from c and the last at 31° from b, 78° apart.", "Up to 11 eV, the mean ε₂, smoothed by 0.1 eV, has 6 peaks, of which the lowest in energy and the most prominent are 2.5 at 3.7 eV, 3.8 at 6.2 eV, 1.9 at 7.6 eV and 2.9 at 9.3 eV."]}, "run_times": {"this_property": ["HSE06 single point with band energies (72 atoms, 12 k-points, bands at 5 k-points): 33 s on 32 vCPUs (Intel Xeon).", "r²SCAN+rVV10 single point with independent-particle optics (72 atoms, 24 k-points, 290 bands, k·p interpolation between the k-points): 77 s on 16 vCPUs (Intel Xeon).", "r²SCAN+rVV10 single point with independent-particle optics (72 atoms, 24 k-points, 1 k-point for the optics, 102 empty bands): 78 s on 16 vCPUs (Intel Xeon).", "Together these used 59 vCPU-minutes."]}}